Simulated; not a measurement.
{"formula": "Ti2CuZn3", "space_group": "Fmmm", "property": "magnetic ground state among collinear orders", "method": {"name": "r²SCAN", "program": "dft", "known_error": "On metals with no moment on V to Ni or in an f shell in our tests, it told rightly whether a magnet has a net moment or is an antiferromagnet in 4 of 7, gave moments to 7 of 18 that have no magnetic order, and made weak magnets' moments several times too large. Its competing phases and elements may have used any of our builds. Put on one zero, their energies agreed within 0.13 meV per atom in nine of ten, but about one magnetic run in fifty ended in another state."}, "notes": ["The moments are spins alone, and a site's is that within a sphere whose radius is about 0.4 of its atom's shortest bond.", "A label such as Ti1 counts that element's sites, in the structure's order.", "r²SCAN can give a metal moments that are too large, or that the real one lacks, and can choose the wrong order."], "caution": "Some of these results are doubtful; see the notes after them.", "values": {"magnetic_order": "ferromagnetic", "kind_of_order_is_decided_in_this_method": false, "net_moment_μB_per_formula_unit": 1.83, "magnetisation_T": 0.24, "site_moments_μB": {"Ti1": 0.68, "Ti2": 0.67, "Cu": 0.05}, "spin_polarisation_at_fermi_level_percent": -3, "list_of_orders": [{"order": "parallel spins", "energy_meV_per_magnetic_atom": 0}, {"order": "spins opposed in none of the Ti2–Ti2 pairs at 2.78 Å, half of the Ti1–Ti2 pairs at 4.22 Å, all of the Ti2–Ti2 pairs at 4.22 Å and none of the Ti1–Ti1 pairs at 7.30 Å", "energy_meV_per_magnetic_atom": 0.6}, {"order": "spins opposed in none of the Ti2–Ti2 pairs at 2.78 Å, half of the Ti1–Ti2 pairs at 4.22 Å, all of the Ti2–Ti2 pairs at 4.22 Å and all of the Ti1–Ti1 pairs at 7.30 Å", "energy_meV_per_magnetic_atom": 2.7}, {"order": "spins opposed in all of the Ti2–Ti2 pairs at 2.78 Å, 1/4 of the Ti1–Ti2 pairs at 4.22 Å, half of the Ti2–Ti2 pairs at 4.22 Å and half of the Ti1–Ti1 pairs at 7.30 Å (0.5 μB on Ti)", "energy_meV_per_magnetic_atom": 42}]}, "structure": {"cell": {"a": 5.666, "b": 8.436, "c": 14.601}, "sites": [["Ti", "8f", 0.25, 0.25, 0.25], ["Ti", "8g", 0.2454, 0, 0], ["Cu", "8i", 0, 0, 0.1666], ["Zn", "8i", 0, 0, 0.3321], ["Zn", "16m", 0, 0.2488, 0.084]], "relaxed_in": "r²SCAN", "starting_structure": "a calculated one from the Alexandria database"}, "ground_state": {"method": "r²SCAN", "program": "dft", "energy_above_hull_meV_per_atom": 54}, "notes_on_the_results": {"notes": ["By their coarse meshes of k-points, the list's energies can be several meV off.", "The polarisation is averaged over about 0.1 eV, and is negative since it favours the minority spin.", "The magnetic order is undecided, since the lowest states are too close to rank with confidence. One of them has opposed spins and no net moment, and the values are for another.", "This is the lowest state found from 21 collinear starts. The list's distances and energies, per Ti, are from rougher runs with fewer k-points, on the structure relaxed from parallel spins. With the two compared states relaxed and with the full k-points, the best other state lies 0.2 meV per Ti higher. The list leaves out further states, from +4.3 up."]}}